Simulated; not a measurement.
{"formula": "Y4PdGa3", "space_group": "Pmm2", "property": "relaxed structure and formation energy", "method": {"name": "r²SCAN", "program": "dft", "known_error": "On alloys and other crystals with few anions or none in our tests, it missed measured formation enthalpies by 0.05 eV per atom and volumes by 1.5% on average. Its competing phases and elements may have used any of our builds. Put on one zero, their energies agreed within 0.13 meV per atom in nine of ten, but about one magnetic run in fifty ended in another state."}, "notes": ["The hull is built from a list of measured and predicted phases of these elements, in the same method. Most of those were relaxed by a learned potential and then loosely by DFT, which in a few left the potential's cell as it was.", "In our tests the cohesive energies of 22 transition metals missed by 0.4 eV per atom on average, and a compound carries its elements' errors in proportion.", "The states at the Fermi level are averaged over about 0.1 eV.", "A label such as Y1 counts that element's sites, in the structure's order.", "The formation energy is relative to hcp Y (ferromagnetic in r²SCAN, unlike the real metal; the moments lower that metal by about 40 meV per Y atom), fcc Pd (ferromagnetic in r²SCAN, unlike the real metal; the moments lower that metal by about 10 meV per Pd atom) and α-Ga.", "Our list of phases has no other structure of this formula, so none was compared."], "caution": "Some of these results are doubtful; see the notes after them.", "values": {"formation_energy_eV_per_atom": -0.755, "energy_above_hull_meV_per_atom": 49, "cohesive_energy_eV_per_atom": 4.39, "band_gap_eV": 0.0, "states_at_fermi_level_per_eV_per_atom": 0.74, "unenhanced_sommerfeld_coefficient_mJ_per_K2_per_mol_of_atoms": 1.75, "density_g_per_cm3": 5.92, "volume_Å3_per_atom": 23.54, "magnetic_order": "ferromagnetic", "kind_of_order_is_decided_in_this_method": false, "net_moment_μB_per_formula_unit": 0.32, "dimensions_of_bonding": 3, "is_polar": true, "nearest_neighbours_Å": {"Ga–Ga": 2.63, "Pd–Ga": 2.71, "Y–Ga": 3.0, "Y–Pd": 3.01}, "neighbours": {"Y1": "1 Pd at 3.04 Å, 6 Ga (4 at 3.04 and 2 at 3.15 Å) and 6 Y (4 at 3.76 and 2 at 3.79 Å)", "Y2": "7 Ga (4 at 3.03, 1 at 3.05 and 2 at 3.12 Å) and 6 Y (2 at 3.79 and 4 at 3.80 Å)", "Y3": "5 Ga (4 at 3.00 and 1 at 3.19 Å), 2 Pd at 3.12 Å and 6 Y (2 at 3.68 and 4 at 3.80 Å)", "Y4": "4 Pd at 3.01 Å, 3 Ga (1 at 3.15 and 2 at 3.16 Å) and 6 Y (2 at 3.68 and 4 at 3.76 Å)", "Pd": "2 Ga at 2.71 Å (101° apart) and 7 Y (4 at 3.01, 1 at 3.04 and 2 at 3.12 Å)", "Ga1": "2 Pd at 2.71 Å (101° apart) and 7 Y (4 at 3.00, 1 at 3.05 and 2 at 3.16 Å)", "Ga2 and Ga3": "2 Ga at 2.63 Å (106° apart) and 7 Y at 3.03 to 3.19 Å"}, "lowest_mixture_of_other_formulas": [{"formula": "YGa", "space_group": "Cmcm", "share_of_atoms": 0.75, "formation_energy_eV_per_atom": -0.764, "structure_is_from": "the Materials Project"}, {"formula": "YPd", "space_group": "Cmcm", "share_of_atoms": 0.25, "formation_energy_eV_per_atom": -0.921, "structure_is_from": "the Materials Project"}], "energy_above_that_mixture_meV_per_atom": 49}, "structure": {"cell": {"a": 4.105, "b": 4.185, "c": 10.96}, "sites": [["Y", "1a", 0, 0, 0], ["Y", "1b", 0, 0.5, 0.2879], ["Y", "1c", 0.5, 0, 0.5087], ["Y", "1d", 0.5, 0.5, 0.7854], ["Pd", "1a", 0, 0, 0.7229], ["Ga", "1b", 0, 0.5, 0.5662], ["Ga", "1c", 0.5, 0, 0.2181], ["Ga", "1d", 0.5, 0.5, 0.0733]], "relaxed_in": "r²SCAN", "before_relaxation": {"source": "a calculated one from the Alexandria database", "space_group": "Pmm2", "cell": {"a": 3.907, "b": 4.348, "c": 11.14}, "sites": [["Y", "1a", 0, 0, 0], ["Y", "1b", 0, 0.5, 0.2982], ["Y", "1c", 0.5, 0, 0.5151], ["Y", "1d", 0.5, 0.5, 0.7911], ["Pd", "1a", 0, 0, 0.7271], ["Ga", "1b", 0, 0.5, 0.5711], ["Ga", "1c", 0.5, 0, 0.2247], ["Ga", "1d", 0.5, 0.5, 0.0756]]}}, "notes_on_the_results": {"notes": ["DFT reaches this structure both by itself and after a learned potential has taken the relaxation's first steps. No distortion of lower symmetry was looked for, except any that an order of spins or orbitals brings, so the crystal may be unstable against one.", "Its moments are too faint for the states to be ranked, so the kind of order isn't decided.", "The relaxed crystal is itself among the listed phases, one from Alexandria.", "DFT often gives a metal weak moments that the real one lacks, so this one's may not be real."]}, "run_times": {"relaxation_and_ground_state": ["The learned potential PET-MAD, first guess at the structure, which DFT may not use (8 atoms): 17 s on 4 vCPUs (Intel Xeon).", "r²SCAN single point, 9 runs (8 atoms): from 12 s (196 k-points, light settings) to 53 s (196 k-points, spin-polarised, light settings) on 4 vCPUs (AMD EPYC), summing to 5.6 min.", "r²SCAN single point, 3 runs (spin-polarised): from 38 s (8 atoms, 432 k-points) to 51 s (16 atoms, 108 k-points, light settings) on 16 vCPUs (AMD EPYC), summing to 2.3 min.", "r²SCAN relaxation, 3 runs (8 atoms, spin-polarised): from 21 s (80 k-points, 5 steps) to 64 s (200 k-points, 10 steps) on 16 vCPUs (AMD EPYC), summing to 2.1 min.", "r²SCAN single point with band energies (8 atoms, 432 k-points, bands at 203 k-points, spin-polarised): 54 s on 16 vCPUs (AMD EPYC).", "Together these used 1.8 vCPU-hours."]}}